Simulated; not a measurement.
{"formula": "Li2SnN2", "space_group": "P-3m1", "property": "Bader charges", "method": {"name": "r²SCAN, with Bader's analysis of the density", "program": "our DFT code", "known_error": "In our tests on over 100 crystals, our DFT code's and VASP's mean charges of an element differed by 0.01 e in the median, and by about 0.3 e at most, in perchlorates, where our DFT code's match a calculation with all the electrons."}, "notes": ["A Bader charge is not an oxidation state: in a salt it's usually smaller, and in an alloy it also counts how the atoms share the space.", "Our own script averages the atoms' charges, and gives any maximum of the density on a bond between two like atoms of a non-metal or metalloid to those atoms.", "The values leave out spin–orbit coupling.", "The remaining notes are on the crystal's structure and ground state.", "The gap in r²SCAN is typically 20 to 30% too narrow, by our tests."], "values": {"mean_charges_e": {"Li": 0.86, "Sn": 2.05, "N": -1.89}, "mean_basin_volumes_Å3": {"Li": 2.9, "Sn": 11.6, "N": 16.2}}, "structure": {"cell": {"a": 3.257, "c": 5.437}, "sites": [["Li", "2d", "1/3", "2/3", 0.3793], ["Sn", "1a", 0, 0, 0], ["N", "2d", "1/3", "2/3", 0.7742]], "relaxed_in": "r²SCAN", "starting_structure": "a calculated one from the Materials Project"}, "ground_state": {"method": "r²SCAN", "program": "our DFT code", "energy_above_hull_meV_per_atom": 0, "magnetic_order": "none"}, "run_times": {"this_property": ["Our DFT code, r²SCAN single point with Bader charges (5 atoms, 972 k-points): 6 s on 4 vCPUs (Intel Xeon)."]}}